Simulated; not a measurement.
{"formula": "ZnSc2S4", "space_group": "Fd-3m", "property": "point defect", "of": {"defect": "interstitial Sc"}, "method": {"name": "r²SCAN supercell at one k-point, searched from several starting structures in PBEsol, corrected for its size, and set against HSE06's band edges", "program": "VASP 6.6.1, with our DFT code for the band edges and the permittivity, and pydefect 0.10.1 for the correction", "known_error": "This sort of defect wasn't checked systematically, but donors' levels deeper than 0.1 eV were 0.4 eV from measured ones on average, and anion vacancies' 0.6 eV; formation energies were 0.5 eV off for Schottky and Frenkel pairs, nearly all in halides, and a like calculation of neutral oxygen vacancies was 0.8 eV off."}, "notes": ["Charges from +3 to +1 were calculated, in a supercell of 56 atoms whose images lie 10.5 Å apart. There, at one mean-value k-point, away from Γ, VASP relaxed ten defect structures with PBEsol, and then, with r²SCAN, the best at each charge that the defect held. A relaxation stops, often at its first step in the second functional, once it is predicted to gain under 4 meV more in the first or 8 meV in the second, and that gain is counted. One that runs out of steps may have up to 50 meV left. The size correction (after Kumagai and Oba) uses a static permittivity of 15.4."], "caution": "Some of these results are doubtful; see the notes after them.", "structure": {"origin_choice": 2, "cell": {"a": 10.491}, "sites": [["Zn", "8a", 0.125, 0.125, 0.125], ["Sc", "16d", 0.5, 0.5, 0.5], ["S", "32e", 0.2545, 0.2545, 0.2545]], "relaxed_in": "r²SCAN", "starting_structure": "a calculated one from the Materials Project"}, "values": {"host_band_gap_eV": 1.57, "stable_charges": [3, 2, 1, 0], "further_charges_may_be_stable": true, "transition_levels": [{"charges": "+3/+2", "above_valence_band_eV": 1.13, "below_conduction_band_eV": 0.44}, {"charges": "+2/+1", "above_valence_band_eV": 1.32, "below_conduction_band_eV": 0.25}, {"charges": "+1/0", "above_valence_band_eV": null, "below_conduction_band_eV": null}], "formation_energy_with_fermi_level_at_valence_band_top_eV": {"+3": -3.02, "+2": -1.89, "+1": -0.57, "0": 0.98}, "formation_energy_with_fermi_level_in_mid_gap_eV": -0.67, "growth_for_these_energies": {"favours_the_defect": "most", "chemical_potentials_from_elements_at_0_K_eV": {"Sc": -2.62}, "in_equilibrium_with": ["solid Sc₂S₃ from the Materials Project", "solid Sc₃S₄ (structure by analogy)"]}, "opposite_growth": {"chemical_potentials_from_elements_at_0_K_eV": {"Sc": -5.49}, "in_equilibrium_with": ["elemental S", "solid Sc₂S₃ from the Materials Project"], "adds_to_formation_energy_eV": 2.88}, "unpaired_electrons": {"+3": 0, "+2": 1, "+1": 0}, "capture_of_a_carrier": {"charge_before": 2, "captures": "hole", "zero_phonon_line_eV": 1.13, "relaxation_energy_eV": 0.3, "mean_phonon_energy_meV": null, "huang_rhys_factor": null, "classical_barrier_to_nonradiative_capture_eV": null, "emission_peak_if_radiative_eV": 0.83, "emission_width_at_300_K_eV": 0.29}}, "ground_state": {"method": "r²SCAN", "program": "our DFT code", "energy_above_hull_meV_per_atom": 3, "magnetic_order": "none"}, "notes_on_the_results": {"notes": ["Aligned by the mean electrostatic potential, HSE06's valence-band top lies 0.35 eV below r²SCAN's, and its conduction-band bottom 0.28 eV above r²SCAN's, whose gap is 0.94 eV with the supercell's settings. Unless it is said below, a deep level stays put while those edges move, so its depth changes by that edge's shift.", "The level (+1/0) is shallow: no supercell had that charge, and a hydrogen-like model with a calculated band mass of 0.32 free-electron masses binds it by roughly 0.018 eV. It isn't clear whether one of its orbitals shifts with a band edge from r²SCAN to HSE06, which leaves its donor level and its acceptor level unsettled.", "At a charge of +3, it has 6 S at 2.48 to 2.71 Å and 2 Zn at 2.81 to 3.01 Å, and one Zn atom has moved 1.3 Å away from it. At a charge of +2, with one unpaired electron, it has 6 S at 2.61 Å and 2 Zn at 2.67 Å. At a charge of +1, it has 6 S at 2.62 Å and 2 Zn at 2.65 Å.", "These energies put the crystal 3 meV per atom above its competing phases of other formulas, which is within the functional's error, so it is taken as level with them, which narrows the chemical potentials' range or fixes them. From its element at 0 K, whatever else that would form, it costs 2.62 eV less.", "At a charge of +2 the defect can capture a hole from the valence-band top, which frees 1.13 eV. The atoms then move, by 9.4 amu^½ Å in mass-weighted distance, and give 0.30 eV to phonons, so the emission peaks at 0.83 eV. Of that relaxation, 0.24 eV is the correction for the cell's size, mostly for the ions' polarisation beyond it. The motion and its forces are only those within the cell. They relax too little within the cell for the phonons' energy to be told from noise, but by a classical estimate the band is 0.29 eV wide at half its height at 300 K. As it came, that energy is 42 meV, for a Huang–Rhys factor of 7.2, which is only for information. The two states' parabolas cross 0.58 eV up, which is the classical barrier to capture without light. Any error in HSE06's gap passes into these energies. With so little relaxation the barrier can't be told from noise either. In our tests in GaN, this method's emission peaks were 0.15 to 0.9 eV too low.", "Where Sc has a partly filled d or f shell, its levels are less sure, since r²SCAN misplaces such a shell. No run was made at a charge of 0, so a deeper state there isn't ruled out. No run was made at a negative charge, since the search stops where PBEsol shows no level of the defect's own for more electrons, so such a state isn't ruled out.", "These numbers aren't settled, and are only for information. Counted from the valence-band top, the runs put the level (+1/0) at 1.55 eV.", "With the Fermi level less than 1.01 eV above the valence-band top its energy is below zero, so it would form until it had pushed the Fermi level back.", "The size correction reaches 1.5 eV, so the energy at a charge of +3 is less sure. The charge +2 is stable by only 0.09 eV, which is within this method's error, so it may not be stable at all. Each charge's spin was chosen at a k-point that splits degenerate levels, and in PBEsol unless another came close there, so a higher one may be the true one. Only its likeliest places were calculated, so a lower one may have been missed. Only the nearest neighbours are listed, so longer bonds may be left out.", "The remaining notes are on the crystal's structure and ground state.", "Learned potentials relaxed some other structures of this formula and put them higher, and DFT didn't calculate them, so one may still be lower.", "At its size, the gap in r²SCAN is typically 20 to 40% too narrow, by our tests, and can be under half the real one."]}, "run_times": {"this_property": ["Our DFT code, r²SCAN single point (14 atoms, 3×3×3 k-mesh): 7 s on 4 vCPUs (AMD EPYC).", "Our DFT code, HSE06 single point (14 atoms, 4×4×4 k-mesh): 33 s on 16 vCPUs (AMD EPYC).", "Our DFT code, r²SCAN single point with band energies (14 atoms, 4×4×4 k-mesh, bands at 4 k-points): 10 s on 4 vCPUs (AMD EPYC).", "Our DFT code, r²SCAN DFPT Γ-point phonons, permittivity and Born charges with their ground state (14 atoms, 5×5×5 k-mesh, further k-points of its own for the field's response): 49 s on 16 vCPUs (AMD EPYC).", "pydefect, finite-size charge corrections, 15 runs: 2 to 3 s each on 4 vCPUs, summing to 31 s.", "Its runs, timed or not, include those on the perfect crystal, and any on an element, but not those behind its hull of competing phases."]}}